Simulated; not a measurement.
{"formula": "AgSn2Se3S", "space_group": "R-3m", "property": "relaxed structure and formation energy", "method": {"name": "r²SCAN+rVV10", "program": "dft"}, "notes": ["A learned potential took the relaxation's first steps, and DFT finished it. No distortion of lower symmetry was looked for, except any that an order of spins or orbitals brings, so the crystal may be unstable against one.", "The values with spin–orbit coupling rest on a further run, with no atom moved. All the others leave it out.", "The hull is built from a list of measured and predicted phases of these elements, in the same method. Most of those were relaxed by a learned potential and then loosely by DFT, which in a few left the potential's cell as it was.", "In our tests the cohesive energies of 22 transition metals missed by 0.4 eV per atom on average, and a compound carries its elements' errors in proportion.", "The states at the Fermi level are averaged over about 0.1 eV.", "A label such as Sn1 counts that element's sites, in the structure's order.", "The formation energy is relative to fcc Ag, grey Sn, trigonal Se and orthorhombic S₈.", "Our list of phases has no other structure of this formula, so none was compared."], "structure": {"cell": {"a": 7.897, "c": 19.683}, "sites": [["Ag", "6c", 0, 0, 0.3591], ["Sn", "3a", 0, 0, 0], ["Sn", "9d", 0.5, 0, 0.5], ["Se", "18h", 0.1619, 0.8381, 0.0841], ["S", "6c", 0, 0, 0.2364]], "relaxed_in": "r²SCAN+rVV10", "before_relaxation": {"source": "a calculated one from the Alexandria database", "space_group": "R-3m", "cell": {"a": 8.046, "c": 19.865}, "sites": [["Ag", "6c", 0, 0, 0.3605], ["Sn", "3a", 0, 0, 0], ["Sn", "9d", 0.5, 0, 0.5], ["Se", "18h", 0.1613, 0.8387, 0.0845], ["S", "6c", 0, 0, 0.2361]]}}, "values": {"formation_energy_eV_per_atom": -0.355, "energy_above_hull_meV_per_atom": 55, "cohesive_energy_eV_per_atom": 3.4, "band_gap_eV": 0.0, "states_at_fermi_level_per_eV_per_atom": 0.43, "unenhanced_sommerfeld_coefficient_mJ_per_K2_per_mol_of_atoms": 1.02, "density_g_per_cm3": 5.76, "volume_Å3_per_atom": 25.31, "magnetic_order": "none", "formation_energy_with_spin_orbit_eV_per_atom": -0.35, "band_gap_with_spin_orbit_eV": 0.0, "states_at_fermi_level_with_spin_orbit_per_eV_per_atom": 0.43, "dimensions_of_bonding": 3, "is_polar": false, "nearest_neighbours_Å": {"Ag–S": 2.42, "Ag–Se": 2.61, "Sn–S": 2.66, "Sn–Se": 2.76}, "neighbours": {"Ag": "1 S at 2.42 Å and 3 Se at 2.61 Å [AgSSe₃ tetrahedron, angles 102 to 116°]", "Sn1": "6 Se at 2.76 Å [SnSe₆ octahedron]", "Sn2": "2 S at 2.66 Å and 4 Se at 2.77 Å [SnS₂Se₄ octahedron, angles 87 to 93°]", "Se": "1 Ag at 2.61 Å and 3 Sn (1 at 2.76 and 2 at 2.77 Å)", "S": "1 Ag at 2.42 Å and 3 Sn at 2.66 Å"}, "shortest_distances_of_other_pairs_Å": {"Sn–Sn": 3.95}, "lowest_mixture_of_other_formulas": [{"formula": "AgSnSe2", "space_group": "R-3m", "share_of_atoms": 0.571, "formation_energy_eV_per_atom": -0.357, "structure_is_from": "the Materials Project"}, {"formula": "SnS2", "space_group": "P-3m1", "share_of_atoms": 0.214, "formation_energy_eV_per_atom": -0.521, "structure_is_from": "the Materials Project"}, {"formula": "SnSe2", "space_group": "P-3m1", "share_of_atoms": 0.214, "formation_energy_eV_per_atom": -0.443, "structure_is_from": "the Materials Project"}], "energy_above_that_mixture_meV_per_atom": 55}, "notes_on_the_results": {"notes": ["Through its 3 Se and 1 S, Ag shares corners with 12 Sn. Through its 6 Se, Sn1 shares edges with 6 Sn, and corners with 6 Ag. Through its 4 Se and 2 S, Sn2 shares edges with 6 Sn, and corners with 6 Ag.", "No lower state came from starting with parallel or opposed spins."], "on_the_method": {"known_error": "On compounds with a large volume per atom in our tests, it missed measured formation enthalpies by 0.06 eV per atom and volumes by 1.7% on average. Its competing phases and elements may have used any of our builds. Put on one zero, their energies agreed within 0.13 meV per atom in nine of ten, but about one magnetic run in fifty ended in another state."}}, "run_times": {"relaxation_and_ground_state": ["The learned potential PET-MAD, first guess at the structure, which DFT may not use (14 atoms): 18 s on 4 vCPUs (AMD EPYC).", "r²SCAN+rVV10 single point, 3 runs (14 atoms): from 18 s (98 k-points, light settings) to 28 s (3×3×3 k-mesh, spin-polarised) on 4 vCPUs (Intel Xeon), summing to 66 s.", "r²SCAN+rVV10 single point, 9 runs: from 10 s (14 atoms, 98 k-points, spin-polarised, light settings) to 46 s (28 atoms, 64 k-points, spin-polarised, light settings) on 16 vCPUs, summing to 2.5 min.", "r²SCAN+rVV10 relaxation (14 atoms, 5×5×5 k-mesh, 6 steps): 8 s on 16 vCPUs (AMD EPYC).", "r²SCAN+rVV10 single point with band energies (14 atoms, 5×5×5 k-mesh, bands at 90 k-points): 28 s on 16 vCPUs (Intel Xeon).", "r²SCAN+rVV10 single point with density of states (14 atoms, 4×4×4 k-mesh, 8×8×8 k-mesh for the density of states): 31 s on 16 vCPUs (Intel Xeon).", "r²SCAN+rVV10+SOC single point with density of states (14 atoms, 4×4×4 k-mesh, 8×8×8 k-mesh for the density of states): 29 s on 16 vCPUs (AMD EPYC).", "Together these used 72 vCPU-minutes."]}}